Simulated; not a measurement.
{"formula": "ZnSb", "space_group": "Pbca", "property": "electric field gradients and quadrupole couplings", "method": {"name": "r²SCAN+rVV10", "program": "dft", "known_error": "In our tests on 74 crystals, 83 quadrupole couplings of various elements lay typically 10% from the measured ones, and within 25% four times in five, though small ones can be far off."}, "notes": ["The gradients are for atoms at rest. Vzz is the tensor's principal value of largest size. A coupling is the size of eQVzz/h, for the isotope's tabulated quadrupole moment Q (Stone, IAEA, INDC(NDS)-0833, 2021).", "Spin–orbit coupling is left out, which can move the gradients at and beside Sb. In our tests it moved some heavy elements' by next to nothing, and Bi's in Bi₂Se₃ by over half.", "The remaining notes are on the crystal's structure and ground state.", "A crystal with this formula and space group has been made, but this one began from another, predicted structure, and needn't have the same arrangement of atoms.", "The ground state's two gaps alone don't show whether spin–orbit coupling has inverted the bands."], "caution": "The crystal's structure or ground state is in some doubt; see the notes after the results.", "values": {"sites": {"Zn": {"Vzz_1e21_V_per_m2": 5.51, "asymmetry": 0.51, "isotope": "67Zn", "quadrupole_coupling_size_MHz": 16.3, "highest_NQR_line_MHz": 4.67}, "Sb": {"Vzz_1e21_V_per_m2": 27.8, "asymmetry": 0.6, "Vzz_axis": "towards a neighbouring Sb", "isotope": "121Sb", "quadrupole_coupling_size_MHz": 365, "highest_NQR_line_MHz": 103}}}, "structure": {"cell": {"a": 6.41, "b": 8.239, "c": 7.627}, "sites": [["Zn", "8c", 0.0938, 0.1114, 0.0921], ["Sb", "8c", 0.1519, 0.1097, 0.432]], "relaxed_in": "r²SCAN+rVV10", "starting_structure": "a calculated one from the Open Quantum Materials Database"}, "ground_state": {"method": "r²SCAN+rVV10", "program": "dft", "energy_above_hull_meV_per_atom": 0, "magnetic_order": "none"}, "notes_on_the_results": {"notes": ["By Löwdin's projections, Sb's p orbital along the axis of Vzz holds 1.06 electrons, and the two across it 1.48 each on average. These counts move charge from anions to cations, so they compare only between sites with like neighbours, and to about 0.03 electron. In our tests such counts followed large changes of a gradient, but not always those of about 10%.", "The remaining notes are on the crystal's structure and ground state.", "In r²SCAN+rVV10, a gap as narrow as this crystal's is often half the real one, or less."]}, "run_times": {"this_property": ["r²SCAN+rVV10 single point with electric field gradients (16 atoms, 96 k-points): 9 s on 16 vCPUs (AMD EPYC).", "r²SCAN+rVV10 single point (16 atoms, 96 k-points): 16 s on 16 vCPUs (AMD EPYC).", "Together these used 6.7 vCPU-minutes."]}}